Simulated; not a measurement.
{"formula": "Ca(OH)2", "space_group": "P-3m1", "property": "Bader charges", "method": {"name": "r²SCAN+rVV10, with Bader's analysis of the density", "program": "our DFT code", "known_error": "In our tests on over 100 crystals, our DFT code's and VASP's mean charges of an element differed by 0.01 e in the median, and by about 0.3 e at most, in perchlorates, where our DFT code's match a calculation with all the electrons."}, "notes": ["A Bader charge is not an oxidation state: in a salt it's usually smaller, and in an alloy it also counts how the atoms share the space.", "Our own script averages the atoms' charges, and gives any maximum of the density on a bond between two like atoms of a non-metal or metalloid to those atoms.", "The remaining notes are on the crystal's structure and ground state.", "The gap in r²SCAN+rVV10 is typically 20 to 30% too narrow, by our tests."], "values": {"mean_charges_e": {"Ca": 1.62, "O": -1.37, "H": 0.56}, "mean_basin_volumes_Å3": {"Ca": 12.0, "O": 17.7, "H": 2.5}}, "structure": {"cell": {"a": 3.568, "c": 4.761}, "sites": [["Ca", "1a", 0, 0, 0], ["O", "2d", "1/3", "2/3", 0.2403], ["H", "2d", "1/3", "2/3", 0.4426]], "relaxed_in": "r²SCAN+rVV10", "starting_structure": "a measured one from the Crystallography Open Database"}, "ground_state": {"method": "r²SCAN+rVV10", "program": "our DFT code", "energy_above_hull_meV_per_atom": 0, "magnetic_order": "none"}, "run_times": {"this_property": ["Our DFT code, r²SCAN+rVV10 single point with Bader charges (5 atoms, 864 k-points): 6 s on 4 vCPUs (AMD EPYC)."]}}